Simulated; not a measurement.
{"formula": "Nb3RhC", "space_group": "Cmcm", "property": "electric field gradients and quadrupole couplings", "method": {"name": "r²SCAN", "program": "dft", "known_error": "In our tests on 74 crystals, 83 quadrupole couplings of various elements lay typically 10% from the measured ones, and within 25% four times in five, though small ones can be far off."}, "notes": ["The gradients are for atoms at rest. Vzz is the tensor's principal value of largest size. A coupling is the size of eQVzz/h, for the isotope's tabulated quadrupole moment Q (Stone, IAEA, INDC(NDS)-0833, 2021). A site's number counts its element's sites in the structure's order."], "caution": "Some of these results are doubtful; see the notes after them.", "structure": {"cell": {"a": 3.117, "b": 11.052, "c": 8.655}, "sites": [["Nb", "4c", 0, 0.0465, 0.25], ["Nb", "8f", 0, 0.3705, 0.0512], ["Rh", "4c", 0, 0.7449, 0.25], ["C", "4a", 0, 0, 0]], "relaxed_in": "r²SCAN", "starting_structure": "a calculated one from the Alexandria database"}, "values": {"sites": {"Nb1": {"Vzz_1e21_V_per_m2": -9.54, "asymmetry": 0.46, "Vzz_axis": "along c", "isotope": "93Nb", "quadrupole_coupling_size_MHz": 73.8, "highest_NQR_line_MHz": 12.1}, "Nb2": {"Vzz_1e21_V_per_m2": 7.21, "asymmetry": 0.01, "Vzz_axis": "at 89° to its shortest bond (to C)", "isotope": "93Nb", "quadrupole_coupling_size_MHz": 55.8, "highest_NQR_line_MHz": 9.3}, "Rh": {"Vzz_1e21_V_per_m2": -9.94, "asymmetry": 0.96}, "C": {"Vzz_1e21_V_per_m2": 0.35, "asymmetry": 0.02}}}, "ground_state": {"method": "r²SCAN", "program": "dft", "energy_above_hull_meV_per_atom": 53, "magnetic_order": "none"}, "notes_on_the_results": {"notes": ["By Löwdin's projections, Nb1's d orbitals hold 4.12 electrons, and dxy + dx²−y² − (dxz + dyz)/2 − dz² is +0.02, with z along the axis of Vzz; Nb2's d orbitals hold 4.11 electrons, and dxy + dx²−y² − (dxz + dyz)/2 − dz² is −0.02, with z along the axis of Vzz. These counts move charge from anions to cations, so they compare only between sites with like neighbours, and to about 0.03 electron. A positive imbalance makes Vzz more positive, but uneven p orbitals, which aren't counted, often outweigh it.", "At Rh and C, a coarser mesh of k-points may change the gradient by up to a quarter, or by 0.04 × 10²¹ V/m² where it is small.", "Where the asymmetry is near 1, Vzz's sign and axis say little."]}, "run_times": {"this_property": ["r²SCAN single point with electric field gradients, 2 runs (10 atoms): 12 s (1,280 k-points) and 20 s (2,880 k-points) on 16 vCPUs (AMD EPYC).", "r²SCAN single point (10 atoms, 648 k-points): 38 s on 4 vCPUs (AMD EPYC).", "Together these used 11 vCPU-minutes."]}}